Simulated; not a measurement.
{"film": "amorphous InGaZnO₄ (cooled at 3 K/ps)", "defect": "an oxygen vacancy", "method": "Plane-wave PAW DFT in VASP 6.6.1, with the potentials In_d, Ga_d_GW, Zn, O and H, at 450 eV, in a periodic amorphous cell of about 72 metal atoms, made self-consistent at the one k-point (¼, ¼, ¼). Each run begins with a rough one in PBEsol, which in a charged cell gives a BRMIX warning, as it starts from neutral atoms. Every run is a single point at a structure that r²SCAN relaxed in our DFT code, in a cell that a learned potential had quenched. A defect's structure is a minimum from a search about one site. It needn't be the lowest there, nor its charge the stable one. The cell has one defect for about 100 O, and a uniform background cancels any charge. Its O are matched to the perfect film's by the least movement, which also names any vacant site, and a distance from the defect is from the nearest of that site and its H. The O K edge is the absorption of X-rays by one O's 1s electron, in the dipole approximation, as the mean of three polarisations. The cell is made self-consistent, without spin, with a whole 1s electron or half of one taken from that O and from the cell, in the meta-GGA r²SCAN or LAK. With that density held, the empty levels are found at four special k-points. A line's energy is its level, plus the cost in total energy of the whole hole in the same functional, plus one constant for each method, which puts crystalline ZnO's highest peak at 537.6 eV, the median of seven published spectra, which span 1.1 eV. Lines are Gaussians, 1 eV wide at half height, and there are no vibrations or excitations of a second electron. Everything is for 528 to 548 eV. The edge is where the cross-section first reaches 0.25 Mb, the mean energy is weighted by it, and a peak is a maximum that stands out by 3% of the highest. An initial-state shift is the depth of r²SCAN's 1s level with no hole, less the mean in the perfect cell. For that, the levels of the half of the atoms that lie furthest from the defect are aligned with the perfect cell's. The O is the hydroxyl's, or at a vacancy the one within 4 Å whose level the vacancy changes most, up or down. It's compared with the O at the same site of the perfect film. A film's spectrum would be the mean over all its O. In, Ga and Zn count as bonded to O within 2.65, 2.35 and 2.5 Å, and to H within 2.45, 2.2 and 2.25, and H to O within 1.3.", "film's_making": "The film is modelled by 8 cubic, periodic and stoichiometric cells of 168 atoms, with no surface and no hydrogen of their own. A learned potential cooled each from a melt, at 3 K/ps from 1,900 to 700 K, at no pressure. r²SCAN relaxed the cells to zero pressure, though a cube keeps a shear stress of about 1 GPa, and aged them: it put a vacancy (neutral, and +2) or a proton at each O, or a hydride beside each metal atom, relaxed, undid that and relaxed again, and kept any form that was over 0.04 eV lower with no O–O or metal–metal bond. A wider search can still find lower ones. A sputtered or ALD film isn't made so, and its structure may differ.", "known_errors": "At three sites in r²SCAN with a whole hole, a 3×3×3 mesh in place of the four k-points changed the cross-section by 1% on average, and moved the edge and peaks by at most 0.1 eV, though a faint peak can come or go. No larger cell was tried, and no second code has repeated a spectrum.", "lab_check": "Six measured peaks of crystalline β-Ga₂O₃, In₂O₃ and Mg(OH)₂ were compared with our nearest ones. On the scale that we had fixed beforehand, from the highest peaks of ZnO and MgO, r²SCAN's with a whole hole were 1.0 eV off on average, or 30% of the peaks' spacing, which misses our bar of 15%. That matched different peaks of MgO, so after seeing the spectra we set the scale here on ZnO alone. On it the miss is 0.5 eV (15%) with a whole hole in either functional, which is no fresh test. Half a hole does as well on the oxides, but gives no separate first peak in the hydroxide. The heights weren't checked, and we found no measured spectrum of a film like these or of a defect.", "series": "O K edges: oxygen vacancies in amorphous InGaZnO₄ (cooled at 3 K/ps)", "cell": {"name": "cell 6, site 120", "atoms_with_no_defect": "In24 Ga24 Zn24 O96", "side_Å": 12.9, "film's_density_g/cm³": 5.88}, "charge": "0", "metals_about_the_vacant_site_in_the_perfect_film": "In2Ga", "atoms_within_4_Å_of_the_defect_or_described_below,_by_their_numbers_in_this_cell,_xyz_in_Å": "the vacant site: 0.00 0.00 0.00; In 3: -1.07 0.18 -0.90; In 5: 0.36 -2.26 0.03; O 75: 0.36 -1.31 1.98; Ga 43: 0.61 0.50 2.31; O 122: 2.15 0.93 1.51; O 82: -1.15 -2.01 -1.56; O 118: -2.92 -0.64 0.02; O 119: -1.07 1.13 2.68; In 15: 2.25 2.14 -0.27; O 150: 2.21 -1.94 -1.06; O 116: -1.64 2.03 -1.80; Zn 61: -2.71 0.23 1.73; O 74: 0.45 3.13 0.84; O 141: 2.39 0.90 -2.07; Zn 67: -1.24 2.86 1.71; Ga 45: -1.06 -2.06 2.99; O 99: -2.98 2.20 0.88", "about_this_form": ["In r²SCAN this form's highest filled level lies 0.3 to 0.7 eV under the conduction edge. "], "O": "atom 75", "is": "the most changed O within 4 Å", "neighbours_(and_how_many_O_each_metal_has)": "Ga at 1.86 Å (4 O), Ga at 1.89 Å (4 O), In at 2.17 Å (4 O)", "from_the_defect_Å": 2.4, "in_the_perfect_film": "Ga at 1.87 Å (4 O), Ga at 1.88 Å (4 O), In at 2.21 Å (5 O)", "moved_from_there_Å": 0.3, "initial-state_shift_in_r²SCAN_eV": 0.44, "of_which_the_change_from_the_perfect_film_eV": 0.38, "absorption_in_the_perfect_film": {"cross-section_in_Mb_at_every_0.5_eV_from_528_eV": {"r²SCAN, whole hole": "0.00 0.00 0.00 0.00 0.00 0.01 0.03 0.07 0.16 0.37 0.69 0.89 0.91 0.91 0.87 0.88 0.84 0.68 0.60 0.66 0.85 1.07 1.04 0.77 0.60 0.51 0.49 0.49 0.45 0.40 0.34 0.31 0.30 0.30 0.30 0.31 0.31 0.31 0.33 0.33 0.33", "r²SCAN, half a hole": "0.00 0.00 0.00 0.00 0.00 0.02 0.05 0.10 0.20 0.39 0.61 0.75 0.82 0.87 0.90 0.99 0.98 0.85 0.74 0.71 0.83 1.09 1.25 1.14 0.91 0.76 0.71 0.67 0.59 0.48 0.41 0.40 0.38 0.37 0.37 0.36 0.36 0.37 0.38 0.37 0.36", "LAK, whole hole": "0.00 0.00 0.00 0.00 0.00 0.01 0.03 0.08 0.17 0.38 0.68 0.87 0.91 0.88 0.82 0.84 0.81 0.66 0.58 0.63 0.81 1.02 1.00 0.75 0.58 0.51 0.49 0.48 0.44 0.39 0.34 0.31 0.31 0.30 0.30 0.30 0.29 0.31 0.32 0.32 0.32"}, "peaks_in_eV_(and_Mb)": {"r²SCAN, whole hole": "533.8 (0.91), 538.7 (1.10)", "r²SCAN, half a hole": "535.7 (1.01), 539.0 (1.25)", "LAK, whole hole": "533.9 (0.91), 535.7 (0.85), 538.7 (1.05)"}, "edge_eV": {"r²SCAN, whole hole": 532.25, "r²SCAN, half a hole": 532.15, "LAK, whole hole": 532.23}, "mean_energy_eV": {"r²SCAN, whole hole": 538.54, "r²SCAN, half a hole": 538.87, "LAK, whole hole": 538.54}}, "absorption_with_the_defect": {"cross-section_in_Mb_at_every_0.5_eV_from_528_eV": {"r²SCAN, whole hole": "0.00 0.00 0.00 0.00 0.00 0.00 0.02 0.10 0.30 0.53 0.63 0.71 0.74 0.77 0.84 0.98 1.00 0.77 0.66 0.75 0.87 0.94 0.89 0.69 0.50 0.40 0.35 0.34 0.32 0.31 0.35 0.40 0.40 0.39 0.40 0.40 0.40 0.41 0.40 0.37 0.35", "r²SCAN, half a hole": "0.00 0.00 0.00 0.00 0.00 0.02 0.06 0.19 0.41 0.55 0.61 0.62 0.62 0.66 0.81 1.07 1.07 0.88 0.88 0.95 0.97 1.05 1.09 0.97 0.76 0.59 0.50 0.44 0.39 0.40 0.43 0.45 0.46 0.47 0.48 0.48 0.48 0.46 0.44 0.41 0.40", "LAK, whole hole": "0.00 0.00 0.00 0.00 0.00 0.00 0.02 0.11 0.32 0.52 0.61 0.68 0.71 0.74 0.82 0.96 0.96 0.73 0.64 0.73 0.85 0.91 0.85 0.66 0.48 0.39 0.35 0.34 0.31 0.30 0.34 0.39 0.40 0.41 0.41 0.39 0.39 0.39 0.38 0.36 0.35"}, "peaks_in_eV_(and_Mb)": {"r²SCAN, whole hole": "535.8 (1.03), 538.6 (0.94), 546.4 (0.41)", "r²SCAN, half a hole": "535.7 (1.12), 538.9 (1.10), 545.1 (0.48)", "LAK, whole hole": "535.7 (1.00), 538.5 (0.91), 544.8 (0.41)"}, "edge_eV": {"r²SCAN, whole hole": 531.9, "r²SCAN, half a hole": 531.64, "LAK, whole hole": 531.86}, "mean_energy_eV": {"r²SCAN, whole hole": 538.71, "r²SCAN, half a hole": 538.92, "LAK, whole hole": 538.71}}, "change_from_the_perfect_film_eV": {"edge": {"r²SCAN, whole hole": -0.35, "r²SCAN, half a hole": -0.51, "LAK, whole hole": -0.37}, "mean energy": {"r²SCAN, whole hole": 0.17, "r²SCAN, half a hole": 0.05, "LAK, whole hole": 0.17}}, "run_times": ["r²SCAN ground state, with core levels and field gradients, in VASP, 2 runs (167 to 168 atoms): 799 to 939 s each on 16 vCPUs (AMD EPYC).", "r²SCAN single point with a core hole, and its absorption at that density, in VASP, 2 runs (167 to 168 atoms): 2,456 to 2,489 s each on 16 vCPUs (AMD EPYC, Intel Xeon).", "r²SCAN single point with half a core hole, and its absorption at that density, in VASP, 2 runs (167 to 168 atoms): 2,249 to 2,302 s each on 16 vCPUs (AMD EPYC).", "LAK single point with a core hole, and its absorption at that density, in VASP, 2 runs (167 to 168 atoms): 3,495 to 4,200 s each on 16 vCPUs (Intel Xeon).", "LAK ground state, with core levels and field gradients, in VASP, 2 runs (167 to 168 atoms): 1,039 to 1,612 s each on 16 vCPUs (AMD EPYC)."]}